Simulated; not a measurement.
{"formula": "Na4AgBr5", "space_group": "Immm", "property": "refractive index and optical absorption", "method": {"name": "r²SCAN+rVV10 by independent particles, moved to HSE06's gap, without excitons, local fields, phonons or spin–orbit coupling", "program": "dft", "known_error": "In our tests on 54 crystals with direct gaps over 1.2 eV, it missed the refractive index measured below the gap by 3% on average, while Abbe numbers were about a quarter too high, and absorption near the edge was often only half the measured."}, "notes": ["The onsets share the error of HSE06's gap. In our tests on 80 compounds of Cu or Ag, HSE06 missed the measured gap by 0.35 eV on average, and was usually too narrow.", "The remaining notes are on the crystal's structure and ground state.", "r²SCAN+rVV10 puts Cu's and Ag's filled d levels too high, so such a compound's gap is typically 1 to 2 eV too narrow, and can close."], "values": {"refractive_index_at_long_wavelengths": 1.78, "electronic_permittivity": 3.18, "refractive_index_at_589_nm": 1.82, "refractive_index_at_589_nm_by_polarisation": {"along a": 1.81, "along b": 1.83, "along c": 1.81}, "birefringence_at_long_wavelengths": 0.017, "birefringence_at_589_nm": 0.022, "abbe_number": 32, "onset_of_direct_absorption_at_1_per_μm_eV": 5.0, "onset_above_band_gap_eV": 1.24, "onset_of_direct_absorption_at_10_per_μm_eV": 5.15, "direct_absorption_at_589_nm_per_μm": 0, "efficiency_of_an_ideal_solar_cell_0.5_μm_thick_by_direct_absorption_percent": 0.0}, "structure": {"cell": {"a": 4.154, "b": 5.861, "c": 20.671}, "sites": [["Na", "4i", 0, 0, 0.199], ["Na", "4i", 0, 0, 0.4012], ["Ag", "2a", 0, 0, 0], ["Br", "2d", 0.5, 0, 0.5], ["Br", "4j", 0.5, 0, 0.0972], ["Br", "4j", 0.5, 0, 0.3]], "relaxed_in": "r²SCAN+rVV10", "starting_structure": "a calculated one, made by putting other elements into a structure from the Materials Project or the Crystallography Open Database and relaxing it with the learned potential PET-OMat"}, "ground_state": {"method": "r²SCAN+rVV10", "program": "dft", "energy_above_hull_meV_per_atom": 6, "magnetic_order": "none"}, "notes_on_the_results": {"notes": ["Every transition is moved up by 0.77 eV, which makes the least direct gap 4.08 eV, as in HSE06. The band gap in HSE06 is 3.76 eV, and without phonons nothing is absorbed between the two.", "The transition across r²SCAN+rVV10's least direct gap, at Γ, is forbidden or nearly so: its Kane energy 2|p|²/m is under 0.01 eV. The first transition at that point whose mean Kane energy is 1 eV or more lies 0.96 eV higher.", "Direct absorption that is under 1 per μm, but can still matter in a thick piece, begins at the least direct gap of 4.08 eV.", "The polarisations' onsets lie close together: their spread, from where one reaches 1 per μm to where all do, is 0.06 eV.", "Up to 11 eV, the mean ε₂, smoothed by 0.1 eV, has peaks of 2.1 at 5.9 eV and 5.2 at 9.4 eV."]}, "run_times": {"this_property": ["HSE06 single point with band energies (10 atoms, 48 k-points, bands at 4 k-points): 19 s on 16 vCPUs (Intel Xeon).", "r²SCAN+rVV10 single point with independent-particle optics (10 atoms, 60 k-points, 30-point k-mesh for the optics, 92 bands, k·p interpolation between the k-points): 56 s on 4 vCPUs (Intel Xeon).", "r²SCAN+rVV10 single point with independent-particle optics (10 atoms, 60 k-points, 1 k-point for the optics, 21 empty bands): 24 s on 4 vCPUs (Intel Xeon).", "Together these used 10 vCPU-minutes."]}}